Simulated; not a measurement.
{"formula": "Hg2P3Cl", "space_group": "C2/c", "property": "Seebeck coefficient against doping and temperature", "of": {"carriers": "holes"}, "method": {"name": "Boltzmann equation at a constant relaxation time, on HSE06's bands with spin–orbit coupling, as our own script fitted them to its levels and r²SCAN's", "program": "The DFT code and BoltzTraP2 26.3.1", "known_error": "In our only tests with gaps over 1 eV in r²SCAN, on three oxides and TiCoSb, whose gaps reach 2.2 eV, it fell short of all 14 measured coefficients, typically by a third."}, "notes": ["BoltzTraP2 interpolated the bands from 389 k-points that symmetry leaves distinct, and misses further points near the edges by about 1 meV.", "Each mass is that of one parabolic band with as many holes and the same conductivity or Seebeck coefficient.", "The values without an axis are for grains of all orientations side by side. In so low a symmetry the axes are the conductivity's principal ones, which are found anew at each doping and temperature.", "While one sign of carrier conducts, the coefficient depends on how the relaxation time changes with energy, and not on its length. The second set of values has scattering in proportion to the density of states, which in doped crystals missed measurements by more, nearly always falling short, and sometimes had the wrong sign.", "The highest power factor is sought among the dopings of 10¹⁷ to 10²¹ per cm³ that give the coefficient the carriers' own sign, and leave the Fermi level within 0.5 eV of the gap.", "Doping only moves the Fermi level in the static crystal's bands, which is crude at 10²¹ per cm³. Phonon drag and polarons are left out, and whether the crystal can be so doped or so heated isn't calculated.", "The remaining notes are on the crystal's structure and ground state.", "The gap in r²SCAN is typically 20 to 30% too narrow, by our tests."], "caution": "Some of these results are doubtful; see the notes after them.", "structure": {"cell": {"a": 7.902, "b": 8.888, "c": 7.697, "beta": 97.99}, "sites": [["Hg", "8f", 0.2238, 0.1352, 0.1673], ["P", "4e", 0, 0.306, 0.25], ["P", "8f", 0.117, 0.4426, 0.4736], ["Cl", "4e", 0, 0.8722, 0.25]], "relaxed_in": "r²SCAN", "starting_structure": "a calculated one from the Materials Project"}, "values": {"net_doping_per_cm3": [1e+18, 1e+19, 1e+20, 1e+21], "seebeck_coefficient_microvolt_per_K": {"300 K": [487, 292, 124, 41], "600 K": [590, 392, 206, 82], "900 K": [655, 457, 266, 112]}, "seebeck_coefficient_with_scattering_by_density_of_states_microvolt_per_K": {"300 K": [422, 230, 75, 2], "600 K": [518, 321, 137, 16], "900 K": [576, 378, 187, 40]}, "seebeck_coefficient_by_axis_microvolt_per_K": {"best conducting": {"300 K": [488, 294, 125, 36], "600 K": [585, 388, 201, 76], "900 K": [647, 449, 257, 109]}, "second": {"300 K": [484, 290, 122, 43], "600 K": [589, 392, 208, 81], "900 K": [655, 457, 266, 108]}, "third": {"300 K": [488, 293, 127, 45], "600 K": [597, 400, 216, 91], "900 K": [669, 471, 280, 123]}}, "conductivity_over_relaxation_time_1e18_per_ohm_m_s": {"300 K": [0.048, 0.47, 4.4, 28], "600 K": [0.041, 0.41, 3.8, 27], "900 K": [0.034, 0.34, 3.3, 25]}, "conductivity_over_relaxation_time_by_axis_1e18_per_ohm_m_s": {"best conducting": {"300 K": [0.066, 0.66, 6.2, 35], "600 K": [0.056, 0.56, 5.3, 34], "900 K": [0.046, 0.45, 4.3, 31]}, "second": {"300 K": [0.044, 0.43, 3.9, 27], "600 K": [0.037, 0.37, 3.5, 25], "900 K": [0.031, 0.31, 3.0, 23]}, "third": {"300 K": [0.034, 0.34, 3.1, 22], "600 K": [0.03, 0.3, 2.8, 22], "900 K": [0.026, 0.26, 2.5, 21]}}, "undoped_seebeck_coefficient_microvolt_per_K": {"900 K": -295}, "undoped_seebeck_coefficient_with_scattering_by_density_of_states_microvolt_per_K": {"900 K": -672}, "undoped_seebeck_coefficient_by_axis_microvolt_per_K": {"best conducting": {"900 K": -229}, "second": {"900 K": -415}, "third": {"900 K": -248}}, "undoped_conductivity_over_relaxation_time_1e18_per_ohm_m_s": {"900 K": 0.00014}, "undoped_conductivity_over_relaxation_time_by_axis_1e18_per_ohm_m_s": {"best conducting": {"900 K": 0.00017}, "second": {"900 K": 0.00014}, "third": {"900 K": 0.00012}}, "undoped_carriers_of_each_sign_per_cm3": {"900 K": 1500000000000000.0}, "fermi_level_below_the_valence_band_top_eV": {"300 K": [-0.08, -0.02, 0.07, 0.27], "600 K": [-0.22, -0.1, 0.03, 0.25], "900 K": [-0.4, -0.22, -0.03, 0.23]}, "conductivity_mass_in_electron_masses": {"300 K": [0.59, 0.59, 0.64, 1.0], "600 K": [0.69, 0.69, 0.73, 1.0], "900 K": [0.82, 0.82, 0.86, 1.1]}, "seebeck_mass_in_electron_masses": {"300 K": [0.95, 0.96, 1.0, 1.4], "600 K": [1.1, 1.1, 1.1, 1.4], "900 K": [1.2, 1.2, 1.2, 1.4]}, "highest_power_factor_over_relaxation_time_1e10_W_per_m_K2_s": {"300 K": 6.8, "600 K": 19, "900 K": 33}, "doping_at_that_power_factor_per_cm3": {"300 K": 9e+19, "600 K": 3e+20, "900 K": 6e+20}, "seebeck_coefficient_at_that_power_factor_microvolt_per_K": {"300 K": 131, "600 K": 131, "900 K": 142}, "gap_of_these_bands_eV": 1.73}, "ground_state": {"method": "r²SCAN", "program": "dft", "energy_above_hull_meV_per_atom": 0, "magnetic_order": "none"}, "notes_on_the_results": {"notes": ["The bands are r²SCAN's, corrected by a fit to HSE06's own levels at 38 k-points. Near the edges the fit misses a point that is left out of it by about 6 meV, on average.", "The bands have a gap of 1.73 eV, against a gap of 1.37 eV in r²SCAN with spin–orbit coupling.", "Within 0.3 eV of their top, the valence bands have maxima at a point near k = (0.83, 0, −0.27) (2 valleys). Here k is in the reciprocal axes of the conventional cell. Valleys with a barrier of under 15 meV between them count as one.", "The undoped values hang on the gap, and the coefficient above all on the assumption that electrons and holes have the same relaxation time. At 900 K they hold only for a perfect crystal, since a real one's defects can outnumber so few carriers. At 900 K the coefficient can be tens of μV/K off, since the sums count no state over 18 kT from the Fermi level. At 300 and 600 K the gap is too wide for the sums to give them."]}, "run_times": {"this_property": ["r²SCAN+SOC single point with band energies, 7 runs (12 atoms, 36 k-points): from 10 s (bands at 8 k-points) to 40 s (bands at 114 k-points) on 16 vCPUs (AMD EPYC), summing to 2.5 min.", "Gaussian-process model of a hybrid's correction to the bands, 3 runs: 1 to 2 s each on 4 vCPUs (AMD EPYC), summing to 5 s.", "HSE06+SOC single point with band energies, 2 runs (12 atoms, 18 k-points, light settings): 98 s (bands at 12 k-points) and 2.1 min (bands at 18 k-points) on 16 vCPUs (AMD EPYC).", "BoltzTraP2, band interpolation and Boltzmann transport (12 atoms, 6 bands, 389 irreducible k-points): 6 s on 4 vCPUs (AMD EPYC).", "BoltzTraP2, band interpolation and search for valleys (12 atoms, 6 bands, 389 irreducible k-points): 4 s on 4 vCPUs (AMD EPYC).", "Together these used 1.7 vCPU-hours."]}}